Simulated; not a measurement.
{"formula": "KSrCoH6", "space_group": "F-43m", "property": "point defect", "of": {"defect": "Sr on K's site"}, "method": {"name": "DD-RSH-CAM supercell at one k-point, with the atoms held where r²SCAN left them after a search in PBEsol, and corrected for its size", "program": "VASP 6.6.1, with our DFT code for the band gap and the permittivities, and pydefect 0.10.1 for the correction"}, "notes": ["Charges from +1 to −1 were calculated, in a supercell of 72 atoms whose images lie 10.7 Å apart. There, at one mean-value k-point, away from Γ, VASP relaxed ten defect structures with PBEsol, and then, with r²SCAN, the best at each charge that the defect held. A relaxation stops, often at its first step in the second functional, once it is predicted to gain under 4 meV more in the first or 8 meV in the second, and that gain is counted. One that runs out of steps may have up to 50 meV left. The size correction (after Kumagai and Oba) uses a static permittivity of 7.7.", "Only the nearest neighbours are listed, so longer bonds may be left out.", "The remaining notes are on the crystal's structure and ground state.", "The gap in r²SCAN is typically 20 to 30% too narrow, by our tests."], "caution": "Some of these results are doubtful; see the notes after them.", "structure": {"cell": {"a": 7.536}, "sites": [["K", "4a", 0, 0, 0], ["Sr", "4b", 0.5, 0.5, 0.5], ["Co", "4c", 0.25, 0.25, 0.25], ["H", "24g", 0.0448, 0.25, 0.25]], "relaxed_in": "r²SCAN", "starting_structure": "a calculated one, made by putting other elements into a structure from the Materials Project or the Crystallography Open Database and relaxing it with the learned potential PET-OMat"}, "values": {"host_band_gap_eV": 6.92, "stable_charges": [1, 0], "further_charges_may_be_stable": true, "transition_levels": [{"charges": "+1/0", "above_valence_band_eV": 4.97, "below_conduction_band_eV": 1.95}]}, "ground_state": {"method": "r²SCAN", "program": "our DFT code", "energy_above_hull_meV_per_atom": 0, "magnetic_order": "none"}, "notes_on_the_results": {"notes": ["VASP then ran DD-RSH-CAM on two of the defect's structures and on the perfect cell, with the atoms held. Those are the states that were stable in r²SCAN or might become so, and the hybrid hasn't tested any other charge. The valence-band top is the perfect cell's highest level, moved by r²SCAN's step from its k-point to the true top, and the gap of 6.9 eV is DD-RSH-CAM's by our DFT code. DD-RSH-CAM's share of exact exchange falls from 100% at short range to 30% at long range, which is the inverse of the crystal's electronic permittivity, and is half way between at 0.4 Å. Where a band edge is made of d levels whose shell isn't full, DD-RSH-CAM's gap can be far too wide: by 1 to 3 eV in the monoxides from MnO to NiO (Liu et al., 2020, J. Phys.: Condens. Matter 32, 015502). In our tests it is 0.7 eV too wide in TiO₂, whose shell is empty, and in LiCoO₂, whose cobalt has no moment, it is 6.5 eV where HSE06 gives 4.2.", "As the Fermi level rises through the gap, the defect's charge goes from +1 to 0. (+1/0) lies 4.97 eV above the valence-band top and 1.95 eV below the conduction-band bottom. No negative state was found to be stable in the gap (but no starting structure put a second electron into the first one's distortion).", "Counting from the valence-band top, the study from r²SCAN's energies, in HSE06's gap of 4.4 eV, has (+1/0) at 3.80 eV. That puts (+1/0) 0.58 eV below HSE06's conduction-band bottom. That study's energy at a charge of 0 isn't plain r²SCAN's, whose self-interaction tends to spread a carrier. The trapped electron's energy is taken from its orbital, as calculated in the same structure without that carrier. Not all of that study's levels are settled.", "At a charge of +1, it has 12 H at 2.61 Å and 4 Co at 3.17 Å, where K had 12 H at 2.69 Å and 4 Co at 3.26 Å. At a charge of 0, with one unpaired electron and 71% of the atoms' spin on one Co, it has 12 H at 2.48 to 2.67 Å and 4 Co at 3.11 to 3.23 Å, where K had 12 H at 2.69 Å and 4 Co at 3.26 Å.", "At a charge of 0, DD-RSH-CAM leaves a force of 0.8 eV/Å, net of any in the perfect cell, on an atom, so that state might gain up to some tenths of an eV by relaxing. With self-interaction taken out, the study in r²SCAN traps an electron 0.58 eV from the conduction-band bottom, at a charge of 0. Methods can differ by half an eV or more on such a carrier, even on one structure.", "At a charge of −1 the extra electrons spread widely from each of the search's usual starting structures that settled in PBEsol, whose conduction band lies too low. So four distorted starting structures were relaxed again at a k-point where that band lies 0.22 eV higher. None gave a settled structure with those electrons localised in the gap. A DX centre isn't ruled out."], "on_the_method": {"known_error": "This sort of defect wasn't checked systematically, but donors' levels deeper than 0.1 eV were 0.4 eV from measured ones on average, and anion vacancies' 0.2 eV."}}, "run_times": {"this_property": ["Our DFT code, r²SCAN DFPT permittivity and Born charges with their ground state (9 atoms, 5×5×5 k-mesh, further k-points of its own for the field's response): 19 s on 4 vCPUs (Intel Xeon).", "Our DFT code, RPA@r²SCAN dielectric matrix at one q-point with its ground state (9 atoms, 4 k-points, 960 empty bands, 150 eV screening cutoff): 4 s on 16 vCPUs (AMD EPYC).", "Our DFT code, DD-RSH-CAM single point (9 atoms, 5×5×5 k-mesh): 18 s on 16 vCPUs (Intel Xeon).", "Our DFT code, DD-RSH-CAM's screened stand-in single point with band energies (9 atoms, 5×5×5 k-mesh, bands at 2 k-points): 28 s on 16 vCPUs (Intel Xeon).", "Our DFT code, r²SCAN single point (9 atoms, 5×5×5 k-mesh): 6 s on 4 vCPUs (Intel Xeon).", "Our DFT code, HSE06 single point with band energies (9 atoms, 5×5×5 k-mesh, bands at 2 k-points): 15 s on 16 vCPUs (Intel Xeon).", "Our DFT code, r²SCAN single point with band energies (9 atoms, 6×6×6 k-mesh, bands at 4 k-points): 9 s on 4 vCPUs (Intel Xeon).", "Our DFT code, r²SCAN DFPT Γ-point phonons, permittivity and Born charges with their ground state (9 atoms, 5×5×5 k-mesh, further k-points of its own for the field's response): 47 s on 4 vCPUs (Intel Xeon).", "pydefect, finite-size charge corrections, 13 runs: 2 to 3 s each on 4 vCPUs (AMD EPYC), summing to 27 s.", "Its runs, timed or not, include those on the perfect crystal, and the semilocal search for the defect's structures."]}}